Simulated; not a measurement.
{"formula": "C8H11BO4", "space_group": "P-1", "property": "relaxed structure and formation energy", "method": {"name": "r²SCAN+rVV10", "program": "dft", "known_error": "On molecular and organic crystals with hydrogen in our tests, none with a Hubbard U, it put 14 formation energies 0.1 eV per atom below their measured enthalpies, and made volumes 5% too small, on average. Its competing phases and elements may have used any of our builds. Put on one zero, their energies agreed within 0.13 meV per atom in nine of ten, but about one magnetic run in fifty ended in another state."}, "notes": ["The hull is built from a list of measured and predicted phases of these elements, in the same method. Most of those were relaxed by a learned potential and then loosely by DFT, which in a few left the potential's cell as it was.", "The formation energy leaves out zero-point energy, which matters with so much hydrogen.", "The cohesive energy is relative to free atoms, and not to free molecules.", "An organic compound can lie far above the hull and still keep, since its bonds change only over high barriers.", "The groups are judged by their atoms' distances, and leave out bonds to metals.", "A label such as C1 counts that element's sites, in the structure's order.", "The formation energy is relative to graphite, H₂ molecules, α-rhombohedral B and O₂ molecules.", "Our list of phases has no other structure of this formula, so none was compared.", "In a crystal of molecules, the gap in r²SCAN+rVV10 was typically 35 to 45% narrower than by G₀W₀ in our tests."], "values": {"formation_energy_eV_per_atom": -0.482, "energy_above_hull_meV_per_atom": 208, "cohesive_energy_eV_per_atom": 4.86, "band_gap_eV": 3.74, "gap_is_direct": true, "least_direct_gap_eV": 3.74, "density_g_per_cm3": 1.47, "volume_Å3_per_atom": 8.58, "magnetic_order": "none", "covalent_groups_of_non_metals_per_formula_unit": {"C8H11BO4": 1}, "dimensions_of_bonding": 0, "is_polar": false, "nearest_neighbours_Å": {"H–O": 0.97, "C–H": 1.08, "C–O": 1.35, "B–O": 1.36, "C–C": 1.39}, "neighbours": {"C1": "2 C at 1.39 and 1.41 Å (116° apart) and 1 B at 1.56 Å", "C2, C5 and C6": "1 H at 1.08 Å and 2 C at 1.39 to 1.40 Å (C–C–C 118 to 124°)", "C3 and C8": "1 O at 1.35 to 1.37 Å and 2 C at 1.39 to 1.41 Å", "C4 and C7": "3 H at 1.09 Å and 1 O at 1.43 Å", "H1, H2, H3, H5, H6, H7, H8, H9 and H10": "1 C at 1.08 to 1.09 Å", "H4": "1 O at 0.97 Å, facing 1 O at 1.86 Å (O–H···O 142°)", "H11": "1 O at 0.98 Å, facing 1 O at 1.73 Å (O–H···O 175°)", "B": "2 O at 1.36 and 1.38 Å (119° apart) and 1 C at 1.56 Å", "O1 and O4": "2 C at 1.35 to 1.43 Å (117 to 118° apart)", "O2 and O3": "1 H at 0.97 to 0.98 Å and 1 B at 1.36 to 1.38 Å"}, "lowest_mixture_of_other_formulas": [{"formula": "CH4", "space_group": "I-43m", "share_of_atoms": 0.312, "formation_energy_eV_per_atom": -0.258, "structure_is_from": "the Materials Project"}, {"formula": "H3BO3", "space_group": "P3_2", "share_of_atoms": 0.292, "formation_energy_eV_per_atom": -1.633, "structure_is_from": "the Materials Project"}, {"formula": "C", "share_of_atoms": 0.271}, {"formula": "H2O", "space_group": "R-3", "share_of_atoms": 0.125, "formation_energy_eV_per_atom": -1.067, "structure_is_from": "the Materials Project"}], "energy_above_that_mixture_meV_per_atom": 208}, "measured": ["Measured at 105 K: a = 6.992 Å, b = 7.916 Å, c = 7.998 Å, α = 94.75°, β = 94.53° and γ = 96.54° (Journal of Organic Chemistry, 2005; COD 4020535). The relaxed volume is 5.6% smaller. In the measured cell, the relaxed fractional coordinates put every atom but H within 0.08 Å of its measured place, and every H within 0.20 Å. A measured place of H is often rough, above all where it was found with X-rays, which hardly see H and put it too near the atom that it is bonded to.", "Measured: volume 9.09 Å³/atom (105 K, diffraction)."], "structure": {"cell": {"a": 6.865, "b": 7.718, "c": 7.879, "alpha": 95.98, "beta": 93.64, "gamma": 95.6}, "sites": [["C", "2i", 0.0113, 0.3324, 0.3313], ["C", "2i", 0.0618, 0.6266, 0.8271], ["C", "2i", 0.1181, 0.772, 0.5796], ["C", "2i", 0.1767, 0.9071, 0.3255], ["C", "2i", 0.2504, 0.6825, 0.8988], ["C", "2i", 0.3076, 0.8309, 0.6469], ["C", "2i", 0.3599, 0.2055, 0.9845], ["C", "2i", 0.3736, 0.7856, 0.8064], ["H", "2i", 0.0368, 0.4538, 0.1042], ["H", "2i", 0.0933, 0.9222, 0.207], ["H", "2i", 0.2261, 0.0361, 0.3928], ["H", "2i", 0.2097, 0.2967, 0.6089], ["H", "2i", 0.2091, 0.1446, 0.967], ["H", "2i", 0.3015, 0.8345, 0.2974], ["H", "2i", 0.2985, 0.6463, 0.0226], ["H", "2i", 0.3616, 0.3478, 0.9963], ["H", "2i", 0.4091, 0.9082, 0.5784], ["H", "2i", 0.4403, 0.16, 0.8761], ["H", "2i", 0.4657, 0.5492, 0.3539], ["B", "2i", 0.2255, 0.4032, 0.3975], ["O", "2i", 0.0464, 0.8102, 0.4238], ["O", "2i", 0.3089, 0.3605, 0.5502], ["O", "2i", 0.3335, 0.5075, 0.302], ["O", "2i", 0.4398, 0.1503, 0.1391]], "relaxed_in": "r²SCAN+rVV10", "before_relaxation": {"source": "a measured one from the Crystallography Open Database", "space_group": "P-1", "cell": {"a": 6.992, "b": 7.916, "c": 7.998, "alpha": 94.75, "beta": 94.53, "gamma": 96.54}, "sites": [["C", "2i", 0.0116, 0.3341, 0.3336], ["C", "2i", 0.0627, 0.625, 0.8229], ["C", "2i", 0.1146, 0.7696, 0.5777], ["C", "2i", 0.1668, 0.9029, 0.3231], ["C", "2i", 0.2506, 0.6809, 0.8929], ["C", "2i", 0.3027, 0.8284, 0.6432], ["C", "2i", 0.3626, 0.2022, 0.9916], ["C", "2i", 0.3698, 0.7834, 0.8008], ["H", "2i", 0.0192, 0.445, 0.1147], ["H", "2i", 0.0966, 0.9191, 0.2157], ["H", "2i", 0.2141, 0.0145, 0.3835], ["H", "2i", 0.224, 0.3034, 0.6061], ["H", "2i", 0.2284, 0.1491, 0.969], ["H", "2i", 0.2766, 0.8401, 0.3016], ["H", "2i", 0.2957, 0.6501, 0], ["H", "2i", 0.366, 0.3267, 0.9999], ["H", "2i", 0.3851, 0.8985, 0.5814], ["H", "2i", 0.4376, 0.1655, 0.8996], ["H", "2i", 0.443, 0.5405, 0.3481], ["B", "2i", 0.2252, 0.4041, 0.3987], ["O", "2i", 0.0401, 0.8082, 0.4231], ["O", "2i", 0.3095, 0.3624, 0.5492], ["O", "2i", 0.3299, 0.507, 0.3028], ["O", "2i", 0.4439, 0.1514, 0.1466]]}}, "notes_on_the_results": {"notes": ["DFT reaches this structure both by itself and after a learned potential has taken the relaxation's first steps. No distortion of lower symmetry was looked for, except any that an order of spins or orbitals brings, so the crystal may be unstable against one.", "Its volume ends 6% smaller than in the measured structure from which it began. The calculation leaves out thermal and zero-point expansion.", "The strongest bonds, judged by their lengths, form separate C₈H₁₁BO₄ groups, and the shortest contact between those is H–O at 1.73 Å. Between atoms other than H it is O–O at 2.71 Å.", "No moments survive from a start with parallel spins.", "The band gap is direct, at a point near k = (−0.06, 0.22, 0.37). Here k is in the reciprocal axes of the conventional cell."]}, "run_times": {"relaxation_and_ground_state": ["The learned potential PET-MAD, first guess at the structure, which DFT may not use (48 atoms): 55 s on 4 vCPUs (AMD EPYC).", "r²SCAN+rVV10 single point, 2 runs (48 atoms, 24 k-points, spin-polarised): 6 s each on 16 vCPUs (AMD EPYC).", "r²SCAN+rVV10 relaxation, 4 runs (48 atoms): from 17 s (16 k-points, 9 steps) to 39 s (24 k-points, 13 steps) on 16 vCPUs, summing to 1.8 min.", "r²SCAN+rVV10 single point with band energies, 3 runs (48 atoms, 24 k-points): from 10 s (bands at 24 k-points) to 18 s (bands at 105 k-points) on 16 vCPUs (Intel Xeon), summing to 38 s.", "Together these used 46 vCPU-minutes."]}}